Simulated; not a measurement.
{"formula": "KCu4F8", "space_group": "C2/m", "property": "magnetic ground state among collinear orders", "method": {"name": "r²SCAN", "program": "dft", "known_error": "On oxides and halides that come out as metals without a U in our tests, it told rightly whether a magnet has a net moment or is an antiferromagnet in 25 of 44, and gave moments to 32 of 38 that have no magnetic order. Its competing phases and elements may have used any of our builds. Put on one zero, their energies agreed within 0.13 meV per atom in nine of ten, but about one magnetic run in fifty ended in another state."}, "notes": ["The moments are spins alone, and a site's is that within a sphere whose radius is about 0.4 of its atom's shortest bond.", "A label such as Cu1 counts that element's sites, in the structure's order.", "Without a U, r²SCAN can turn an insulating oxide or halide with moments into a metal.", "r²SCAN can give a metal moments that are too large, or that the real one lacks, and can choose the wrong order."], "caution": "Some of these results are doubtful; see the notes after them.", "structure": {"cell": {"a": 11.659, "b": 5.912, "c": 8.017, "beta": 128.63}, "sites": [["K", "2a", 0, 0, 0], ["Cu", "4h", 0, 0.2494, 0.5], ["Cu", "4i", 0.2627, 0, 0.5197], ["F", "4i", 0.0002, 0, 0.6612], ["F", "4i", 0.4977, 0, 0.3386], ["F", "8j", 0.2344, 0.2415, 0.3259]], "relaxed_in": "r²SCAN", "starting_structure": "a calculated one from the Alexandria database"}, "values": {"magnetic_order": "ferromagnetic", "kind_of_order_is_decided_in_this_method": false, "net_moment_μB_per_formula_unit": 3.0, "magnetisation_T": 0.16, "site_moments_μB": {"Cu1": 0.6, "Cu2": 0.61, "F1": 0.07, "F2": 0.08, "F3": 0.07}, "spin_polarisation_at_fermi_level_percent": -100, "whole_band_gap_of_the_insulating_spin_eV": 3.88, "list_of_orders": [{"order": "parallel spins", "energy_meV_per_magnetic_atom": 0}, {"order": "spins opposed in none of the Cu1–Cu1 pairs at 2.96 Å, none of the Cu1–Cu2 pairs at 3.23 Å and all of the Cu2–Cu2 pairs at 6.06 Å", "energy_meV_per_magnetic_atom": 0.2}, {"order": "spins opposed in none of the Cu1–Cu1 pairs at 2.96 Å, all of the Cu1–Cu2 pairs at 3.23 Å and none of the Cu2–Cu2 pairs at 6.06 Å", "energy_meV_per_magnetic_atom": 1.6}, {"order": "spins opposed in all of the Cu1–Cu1 pairs at 2.96 Å, half of the Cu1–Cu2 pairs at 3.23 Å and none of the Cu2–Cu2 pairs at 6.06 Å", "energy_meV_per_magnetic_atom": 5.5}]}, "ground_state": {"method": "r²SCAN", "program": "dft", "energy_above_hull_meV_per_atom": 92}, "notes_on_the_results": {"notes": ["By their coarse meshes of k-points, the list's energies can be several meV off.", "The polarisation is averaged over about 0.1 eV, and is negative since it favours the minority spin.", "The magnetic order is undecided, since the lowest states are too close to rank with confidence. One of them has opposed spins and no net moment, and the values are for another.", "This is the lowest state found from 24 collinear starts. The list's distances and energies, per Cu, are from rougher runs with fewer k-points, on the structure relaxed from parallel spins. With the full k-points, and relaxed only where that promised a gain, the best other state lies 0.1 meV per Cu higher. The list leaves out further states, from +1.6 up.", "The ground state's Fermi level lies less than 0.1 eV above a gap of about 1.1 eV, with 1 electron between them for every 13 atoms. It is a half-metal, with its gap in the majority spin."]}}